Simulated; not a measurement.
{"formula": "Ba5PbS6", "space_group": "C2/m", "property": "band gap under pressure", "method": {"name": "r²SCAN+rVV10, from cells of slightly less and more volume with the shape and atoms relaxed, at 0 K", "program": "dft", "known_error": "In our tests of r²SCAN on nine mostly stiff crystals without moments, the gap's dE/d ln V was on average 1.0 eV from the measured one and its dE/dP 7 meV per GPa, though a soft crystal's error per GPa can be many times that."}, "notes": ["The slopes leave out spin–orbit coupling, which can change them.", "The remaining notes are on the crystal's structure and ground state.", "The gap in r²SCAN+rVV10 is typically 20 to 30% too narrow, by our tests."], "values": {"gap_slope_with_pressure_meV_per_GPa": -67.3, "gap_slope_with_log_volume_eV": 3.26, "least_direct_gap_slope_with_log_volume_eV": 2.92, "hydrostatic_bulk_modulus_GPa": 48.4}, "structure": {"cell": {"a": 7.741, "b": 13.405, "c": 7.735, "beta": 109.48}, "sites": [["Ba", "2a", 0, 0, 0], ["Ba", "4g", 0, 0.3342, 0], ["Ba", "4h", 0, 0.1668, 0.5], ["Pb", "2d", 0, 0.5, 0.5], ["S", "4i", 0.2558, 0, 0.7458], ["S", "8j", 0.2452, 0.3369, 0.7463]], "relaxed_in": "r²SCAN+rVV10", "starting_structure": "a calculated one from the Alexandria database"}, "ground_state": {"method": "r²SCAN+rVV10", "program": "dft", "energy_above_hull_meV_per_atom": 8, "band_gap_eV": 2.56, "band_gap_with_spin_orbit_eV": 2.54, "magnetic_order": "none"}, "notes_on_the_results": {"notes": ["With 2% less and more volume (steps of 0.02 in ln V), and the shape and atoms relaxed, the pressure changes by +1.01 and −0.93 GPa, which is a bulk modulus of 48.4 GPa. Each 1% of volume changes a by 0.33%, b by 0.34% and c by 0.33%, and the angles too.", "The r²SCAN+rVV10 gap changes by −67 meV when squeezed and by +63 meV when stretched, so dE/d ln V is 3.26 eV and dE/dP is −67.3 meV per GPa.", "The least direct gap changes by −61 meV when squeezed and by +56 meV when stretched, so its dE/d ln V is 2.92 eV and its dE/dP is −60.2 meV per GPa."]}, "run_times": {"this_property": ["r²SCAN+rVV10 relaxation in a fixed cell, 7 runs (12 atoms, 5×5×5 k-mesh): from 8 s (1 step) to 22 s (3 steps) on 16 vCPUs (Intel Xeon), summing to 1.8 min.", "r²SCAN+rVV10 single point with band energies, 3 runs (12 atoms, 3×3×3 k-mesh): from 8 s to 19 s (both of those: bands at 45 k-points) on 16 vCPUs (Intel Xeon), summing to 38 s.", "Together these used 38 vCPU-minutes."]}}